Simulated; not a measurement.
{"formula": "Li2SO4·H2O", "space_group": "P2_1", "property": "relaxed structure and ground state", "method": {"name": "RPBE", "program": "dft", "in_general": "The crystal is relaxed with density functional theory in a plane-wave PAW code, using RPBE, a GGA functional, with spin. DFT starts from a learned potential's guess (PET-MAD or PET-OMat) where that lies near the starting structure, and from the starting structure too where the guess goes far. A few collinear magnetic orders are tried wherever a moment survives, and the relaxation keeps the starting symmetry unless such an order lowers it. All this is at 0 K, for perfectly ordered crystals, without zero-point energy, spin–orbit coupling, a Hubbard U or long-range dispersion forces."}, "values": {"volume_Å3_per_atom": 11.56, "density_g_per_cm3": 1.84, "formation_energy_eV_per_atom": -1.515, "band_gap_eV": 5.54, "least_direct_gap_eV": 5.54, "magnetic_order": "none"}, "structure": {"cell": {"a": 5.684, "b": 5.044, "c": 8.454, "beta": 107.49}, "sites": [["Li", "2a", 0.0582, 0, 0.3956], ["Li", "2a", 0.1978, 0.5155, 0.0044], ["H", "2a", 0.4605, 0.8677, 0.3158], ["H", "2a", 0.4938, 0.604, 0.5566], ["S", "2a", 0.2016, 0.0201, 0.7915], ["O", "2a", 0.0726, 0.1309, 0.6218], ["O", "2a", 0.0939, 0.147, 0.9157], ["O", "2a", 0.1578, 0.7256, 0.7895], ["O", "2a", 0.4063, 0.9457, 0.405], ["O", "2a", 0.4707, 0.0807, 0.8345]], "relaxed_in": "RPBE", "starting_structure": "a measured one from the Crystallography Open Database", "before_relaxation": {"space_group": "P2_1", "cell": {"a": 5.454, "b": 4.857, "c": 8.173, "beta": 107.37}, "sites": [["Li", "2a", 0.0609, 0, 0.3943], ["Li", "2a", 0.1967, 0.5103, 0.0062], ["H", "2a", 0.4673, 0.9042, 0.3082], ["H", "2a", 0.4955, 0.643, 0.5634], ["S", "2a", 0.2076, 0.0134, 0.7922], ["O", "2a", 0.0662, 0.1273, 0.6217], ["O", "2a", 0.1003, 0.1364, 0.9217], ["O", "2a", 0.169, 0.7148, 0.7896], ["O", "2a", 0.4127, 0.9854, 0.397], ["O", "2a", 0.478, 0.0844, 0.8297]]}}, "measured": ["Measured at an unlisted temperature: a = 5.454 Å, b = 4.857 Å, c = 8.173 Å and β = 107.37° (Smith et al., The Journal of Chemical Physics, 1968; COD 1008190). The relaxed volume is 11.9% larger. In the measured cell, the relaxed fractional coordinates put every atom within 0.18 Å of its measured place."], "notes_on_the_results": {"notes": ["Relaxed Li₂SO₄·H₂O: space group P2_1, 20 atoms in the primitive cell, 11.56 Å³ per atom, 1.84 g/cm³", "Neighbours: Li1 has 4 O at 1.98 to 2.02 Å [LiO₄ tetrahedron, angles 103 to 118°]. Li2 has 4 O at 1.99 to 2.08 Å [LiO₄ tetrahedron, angles 102 to 121°]. H1 and H2 have 1 O at 0.98 Å, and face 1 O at 2.04 to 2.12 Å (O–H···O 151 to 158°). S has 4 O (1 at 1.49 and 3 at 1.51 Å). O1, O2 and O3 have 1 S at 1.51 Å and 2 Li at 1.99 to 2.08 Å. O4 has 2 H at 0.98 Å (107° apart) and 1 Li at 1.98 Å. O5 has 1 S at 1.49 Å and 1 Li at 1.99 Å. The shortest Li–Li distance is 3.26 Å.", "Formation energy: −1.515 eV per atom, from bcc Li (space group Im-3m), H₂ molecules, orthorhombic S₈ (space group Fddd) and O₂ molecules.", "Magnetism: no moments survive from a start with parallel spins.", "Band gap (RPBE): 5.54 eV, direct, at Γ."]}, "run_times": {"this_calculation": ["RPBE single point, 2 runs (20 atoms): 21 s (180 k-points) and 23 s (48 k-points, spin-polarised) on 4 vCPUs.", "RPBE relaxation (20 atoms, 48 k-points, 12 steps): 51 s on 4 vCPUs (AMD EPYC).", "RPBE single point with band energies (20 atoms, 36 k-points, bands at 106 k-points): 6 s on 16 vCPUs (AMD EPYC).", "RPBE single point with band energies (20 atoms, 36 k-points, bands at 5 k-points): 6 s on 4 vCPUs (AMD EPYC).", "Together these used 8.3 vCPU-minutes."]}}